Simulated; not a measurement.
{"material": "amorphous SiO₂/largely crystalline HfO₂ with an oxide layer of 75% Mg and 25% Sr", "family": "dipole layers between amorphous silica and largely crystalline hafnia", "design": {"dopant": "Sr", "codopant": "Mg", "share": 75}, "added_cations_1e14_per_cm2": {"Mg": 5.44, "Sr": 1.81}, "method": "Learned potentials made this structure. NEP89 quenched the two films, and PET-MAD relaxed them, and then, with every mass set to 25 u, melted the middle of the stack at 5000 K, held it at 3200 K for 4.5 ps, cooled it to 1400 K in 9 ps and then to 100 K, and relaxed it. r²SCAN at 500 eV (PAW, Γ point, dipole correction) then relaxed it for up to 12 steps, towards 0.12 eV/Å. Atoms tagged 0 stayed where the potentials put them, and those tagged 2 moved as one body. The undoped stacks' and crystalline oxides' values were calculated beforehand in the DFT code, with the same PAW files. A threshold shift is the vacuum step of a blank, which is the same stack with a layer of HfO₂, less this stack's.", "check_against_measurements": "This method missed its check: for six elements, differences between mean shifts were 0.32 V off, where 0.25 was allowed and predicting no change gives 0.44. That supports a large change's direction, and not its size. The other quantities are unchecked. Measured with Sr alone, in other stacks: the most negative of five caps of unknown dose (Kirsch et al., Applied Physics Letters, 2008), whose shifts were 0.25 to 0.6 V in size (Sivasubramani et al., VLSI Symposium 2007).", "limits": "There is no silicon channel, gate metal or fixed charge, and the layer was put at the interface by hand. The potentials have no explicit long-range electrostatics. PET-MAD's energies favour large dipoles more than r²SCAN's do, so it probably exaggerates differences between layers. The slab's free faces can set its gap. The melt's height is fixed by an assumed volume for each oxide, which the added thickness mostly repeats.", "note": "This is one small glass. Its step scatters from glass to glass by 0.6 to 1.2 V, depending on the layer, so only the mean of many is a prediction. A state's shares are as the DFT code divides it among the atoms, and another division would give other shares.", "zero_of_the_shifts": "The blank only adds HfO₂ to HfO₂, which should shift nothing, yet its vacuum step lies 0.26 ± 0.05 V from that of the stack with no layer, for an unknown cause. So the zero of these shifts is unsure by about that much, and those from the blank were mostly more negative than the measured ones.", "threshold_shift_of_all_cells_V": {"mean": -0.595, "standard_error": 0.08, "cells": 128, "mean_from_the_stack_with_no_layer": -0.33}, "r2SCAN": {"vacuum_step_hafnia_less_silica_eV": -2.109, "slab_gap_eV": 3.751, "highest_filled_state_shares": {"Si": 0.01, "O": 0.94, "Hf": 0.04, "Mg": 0.01, "Sr": 0.0}, "lowest_empty_state_shares": {"Si": 0.0, "O": 0.4, "Hf": 0.59, "Mg": 0.01, "Sr": 0.0}, "threshold_shift_V": 0.713, "largest_force_left_eV_per_angstrom": 0.113, "dopants": {"Mg": {"effective_coordination_number": 4.53, "oxygen_bond_angstrom": 2.039, "share_of_its_oxygens_on_Si": 0.5, "share_of_its_oxygens_on_Hf": 0.69}, "Sr": {"effective_coordination_number": 4.84, "oxygen_bond_angstrom": 2.522, "share_of_its_oxygens_on_Si": 0.8, "share_of_its_oxygens_on_Hf": 0.4}}, "Si_O_Si_bridges": 38, "oxygens_on_one_Si": 20, "O_O_bonds": 0}, "structure_from_the_learned_potentials": {"cell_angstrom": [10.5, 10.5, 28.0], "elements": "Si O O Si O O O O O O O O O O Si O O O O Si O Si O Si O O O Si O O Si O Si Si O O O O O Si O O Si Si Si Si Si O O O O O O Si Si O O O Si Si Si Si O O O O O O Si Si O O O O Hf O O Hf Hf O O Hf O O O O O Hf Hf O O Hf Hf O O Hf O O O O O Hf O O O Hf Hf Hf O O Hf O O O Hf O O O O O O O O Hf O Hf Hf Hf Hf O O O O O O O O Hf Hf Hf Hf O O O Mg O Mg O O Mg O Mg Mg O O O O Sr Sr Mg", "tags": "1001111100110100100000001010110110011001000101000001100100111100111110012212212222211111122211212111212122211212122211221122112121112212122211111111111111111111", "positions_angstrom": [[6.116, 4.348, 9.262], [6.033, 1.217, 6.202], [3.886, 8.082, 8.518], [2.114, 3.679, 13.699], [3.005, 7.594, 14.181], [0.85, 6.46, 11.788], [7.288, 1.804, 10.375], [7.294, 5.058, 10.183], [4.447, 2.524, 7.928], [1.002, 2.716, 5.165], [3.955, 1.372, 12.034], [8.227, 6.383, 12.302], [8.086, 0.843, 7.888], [1.581, 7.656, 9.691], [3.244, 1.565, 8.458], [6.092, 9.52, 7.734], [3.312, 6.338, 18.785], [9.304, 9.105, 7.937], [6.905, 5.936, 5.93], [1.547, 9.244, 5.769], [5.449, 5.414, 8.181], [9.769, 4.477, 8.398], [0.288, 3.91, 7.298], [2.596, 6.413, 5.892], [5.348, 6.31, 13.946], [10.462, 9.365, 5.49], [6.863, 3.256, 8.294], [6.982, 0.121, 6.904], [0.693, 6.624, 19.228], [5.171, 3.601, 10.355], [2.14, 1.703, 5.78], [9.243, 4.102, 12.024], [1.951, 0.425, 17.072], [4.805, 9.402, 8.705], [7.857, 9.764, 5.836], [9.239, 3.071, 9.044], [10.207, 9.979, 10.533], [8.753, 5.523, 7.708], [1.642, 5.239, 5.294], [2.544, 1.987, 11.452], [5.622, 3.816, 6.029], [9.032, 7.354, 5.873], [8.516, 5.862, 6.144], [6.49, 9.477, 11.271], [4.952, 2.414, 6.378], [0.111, 10.436, 12.11], [9.152, 8.893, 6.301], [4.192, 6.049, 5.872], [2.104, 0.169, 5.228], [2.278, 7.878, 5.187], [9.487, 4.816, 5.282], [2.677, 2.012, 9.864], [9.524, 7.517, 9.99], [5.515, 5.344, 6.545], [2.284, 7.912, 8.269], [7.715, 9.368, 10.213], [2.138, 6.531, 7.447], [2.01, 1.713, 7.416], [7.9, 2.164, 8.917], [9.199, 9.054, 9.618], [0.35, 6.652, 10.297], [7.898, 4.903, 11.694], [3.814, 0.082, 8.296], [1.738, 9.137, 7.372], [0.153, 5.267, 9.501], [6.18, 8.202, 12.173], [3.489, 1.123, 17.438], [5.158, 9.592, 10.281], [3.855, 6.308, 14.553], [0.465, 4.179, 5.707], [3.65, 2.209, 5.43], [2.388, 3.459, 12.099], [7.257, 10.059, 22.769], [2.009, 3.048, 22.786], [2.019, 8.022, 18.586], [2.01, 10.052, 22.774], [4.453, 6.544, 22.835], [7.096, 0.478, 14.377], [5.882, 3.048, 21.294], [9.697, 3.051, 22.832], [7.257, 3.055, 22.762], [0.637, 10.053, 21.302], [9.698, 6.555, 22.826], [6.68, 0.798, 16.695], [9.414, 0.68, 12.905], [1.166, 4.678, 17.035], [6.043, 2.954, 19.17], [5.017, 10.11, 16.855], [7.286, 4.399, 18.378], [2.009, 6.555, 22.784], [4.453, 3.042, 22.83], [0.639, 3.054, 21.311], [7.124, 7.271, 13.735], [1.276, 7.71, 16.823], [10.022, 4.802, 21.017], [4.844, 6.939, 17.703], [2.045, 8.3, 20.822], [7.63, 9.082, 14.465], [5.516, 10.421, 19.078], [0.853, 3.224, 19.229], [7.294, 8.302, 20.817], [5.871, 2.314, 11.738], [10.02, 8.304, 21.011], [9.019, 7.507, 17.553], [2.048, 4.805, 20.829], [8.552, 8.303, 22.399], [3.301, 1.295, 22.407], [7.211, 1.162, 18.643], [2.235, 10.059, 15.774], [7.295, 4.81, 20.813], [6.937, 3.863, 14.749], [4.452, 10.045, 22.833], [8.389, 10.099, 18.824], [9.698, 10.053, 22.825], [8.548, 1.303, 22.396], [7.292, 1.303, 20.811], [9.029, 4.806, 17.376], [6.415, 6.36, 18.923], [10.021, 1.306, 21.012], [4.766, 1.296, 21.011], [4.123, 6.027, 16.151], [6.235, 4.119, 16.691], [4.771, 4.799, 21.02], [3.301, 8.294, 22.408], [5.705, 2.228, 13.95], [7.7, 8.302, 18.599], [8.549, 4.802, 22.399], [10.365, 3.157, 17.596], [5.883, 10.048, 21.3], [8.535, 2.655, 18.429], [8.229, 2.372, 14.696], [1.745, 10.131, 18.573], [2.045, 1.307, 20.823], [4.769, 8.296, 21.017], [0.547, 3.906, 13.963], [7.259, 6.554, 22.778], [2.722, 2.455, 14.573], [0.64, 6.553, 21.308], [5.888, 6.549, 21.305], [3.304, 4.796, 22.413], [10.321, 6.329, 16.592], [0.827, 1.568, 16.903], [6.254, 8.44, 17.184], [6.752, 4.04, 12.565], [9.691, 2.6, 13.235], [1.254, 1.131, 11.876], [1.322, 8.466, 14.822], [3.825, 8.65, 17.763], [0.915, 9.287, 12.919], [3.969, 1.11, 14.028], [3.049, 4.937, 14.176], [3.507, 0.761, 19.389], [1.777, 5.024, 18.936], [7.836, 5.59, 14.765], [5.135, 10.302, 14.894], [6.529, 0.283, 12.317], [10.435, 6.834, 14.737], [3.541, 3.598, 16.483], [2.771, 8.13, 11.879], [10.185, 5.646, 13.162]]}, "structure_after_r2SCAN": {"cell_angstrom": [10.5, 10.5, 28.0], "elements": "Si O O Si O O O O O O O O O O Si O O O O Si O Si O Si O O O Si O O Si O Si Si O O O O O Si O O Si Si Si Si Si O O O O O O Si Si O O O Si Si Si Si O O O O O O Si Si O O O O Hf O O Hf Hf O O Hf O O O O O Hf Hf O O Hf Hf O O Hf O O O O O Hf O O O Hf Hf Hf O O Hf O O O Hf O O O O O O O O Hf O Hf Hf Hf Hf O O O O O O O O Hf Hf Hf Hf O O O Mg O Mg O O Mg O Mg Mg O O O O Sr Sr Mg", "tags": "1001111100110100100000001010110110011001000101000001100100111100111110012212212222211111122211212111212122211212122211221122112121112212122211111111111111111111", "positions_angstrom": [[6.118, 4.319, 9.23], [6.033, 1.217, 6.202], [3.886, 8.082, 8.518], [2.175, 3.587, 13.629], [3.148, 7.458, 13.962], [0.941, 6.412, 11.738], [7.285, 1.804, 10.348], [7.326, 5.009, 10.118], [4.447, 2.524, 7.928], [1.002, 2.716, 5.165], [3.908, 1.267, 11.972], [8.345, 6.274, 12.19], [8.086, 0.843, 7.888], [1.573, 7.68, 9.676], [3.244, 1.565, 8.458], [6.092, 9.52, 7.734], [3.423, 6.142, 18.528], [9.304, 9.105, 7.937], [6.905, 5.936, 5.93], [1.547, 9.244, 5.769], [5.449, 5.414, 8.181], [9.769, 4.477, 8.398], [0.288, 3.91, 7.298], [2.596, 6.413, 5.892], [5.503, 6.152, 13.793], [10.462, 9.365, 5.49], [6.859, 3.233, 8.256], [6.982, 0.121, 6.904], [0.804, 6.42, 18.914], [5.168, 3.587, 10.331], [2.14, 1.703, 5.78], [9.327, 3.977, 11.906], [2.105, 0.259, 16.778], [4.805, 9.402, 8.705], [7.857, 9.764, 5.836], [9.236, 3.071, 9.037], [10.217, 10.0, 10.47], [8.753, 5.523, 7.708], [1.642, 5.239, 5.294], [2.505, 1.933, 11.434], [5.622, 3.816, 6.029], [9.032, 7.354, 5.873], [8.516, 5.862, 6.144], [6.519, 9.411, 11.216], [4.952, 2.414, 6.378], [0.13, 10.365, 12.046], [9.152, 8.893, 6.301], [4.192, 6.049, 5.872], [2.104, 0.169, 5.228], [2.278, 7.878, 5.187], [9.487, 4.816, 5.282], [2.612, 1.941, 9.851], [9.546, 7.522, 10.016], [5.515, 5.344, 6.545], [2.284, 7.912, 8.269], [7.723, 9.351, 10.147], [2.138, 6.531, 7.447], [2.01, 1.713, 7.416], [7.904, 2.163, 8.893], [9.214, 9.04, 9.59], [0.377, 6.652, 10.284], [7.987, 4.797, 11.588], [3.814, 0.082, 8.296], [1.738, 9.137, 7.372], [0.155, 5.273, 9.487], [6.269, 8.106, 12.09], [3.628, 0.971, 17.169], [5.15, 9.541, 10.284], [3.991, 6.174, 14.35], [0.465, 4.179, 5.707], [3.65, 2.209, 5.43], [2.423, 3.427, 12.02], [7.384, 9.856, 22.448], [2.136, 2.845, 22.465], [2.141, 7.83, 18.288], [2.136, 9.85, 22.453], [4.58, 6.342, 22.514], [7.305, 0.362, 14.2], [6.009, 2.846, 20.974], [9.824, 2.849, 22.511], [7.384, 2.853, 22.441], [0.764, 9.851, 20.981], [9.825, 6.352, 22.505], [6.814, 0.617, 16.4], [9.385, 0.489, 12.9], [1.29, 4.502, 16.737], [6.181, 2.759, 18.869], [5.138, 9.898, 16.558], [7.459, 4.239, 18.158], [2.136, 6.352, 22.464], [4.58, 2.84, 22.509], [0.766, 2.852, 20.99], [7.264, 7.164, 13.621], [1.371, 7.579, 16.544], [10.149, 4.6, 20.696], [4.97, 6.76, 17.486], [2.172, 8.098, 20.501], [7.798, 8.97, 14.324], [5.683, 10.199, 18.786], [0.961, 3.016, 18.903], [7.421, 8.1, 20.496], [5.852, 2.267, 11.694], [10.147, 8.102, 20.69], [9.13, 7.309, 17.319], [2.175, 4.603, 20.508], [8.679, 8.101, 22.078], [3.428, 1.093, 22.086], [7.36, 0.986, 18.327], [2.482, 9.918, 15.48], [7.422, 4.608, 20.492], [7.078, 3.772, 14.594], [4.579, 9.843, 22.512], [8.533, 9.923, 18.513], [9.825, 9.851, 22.504], [8.675, 1.1, 22.075], [7.419, 1.101, 20.49], [9.16, 4.62, 17.113], [6.548, 6.218, 18.701], [10.148, 1.104, 20.691], [4.892, 1.094, 20.69], [4.22, 5.906, 15.945], [6.336, 4.066, 16.513], [4.898, 4.597, 20.699], [3.428, 8.092, 22.087], [5.762, 2.166, 13.877], [7.798, 8.144, 18.294], [8.676, 4.6, 22.078], [10.498, 2.968, 17.25], [6.01, 9.846, 20.979], [8.679, 2.472, 18.133], [8.377, 2.296, 14.57], [1.891, 9.946, 18.265], [2.172, 1.105, 20.502], [4.896, 8.094, 20.696], [0.608, 3.807, 13.904], [7.386, 6.352, 22.457], [2.79, 2.342, 14.459], [0.766, 6.351, 20.987], [6.015, 6.347, 20.984], [3.431, 4.594, 22.092], [10.43, 6.158, 16.325], [0.92, 1.328, 16.594], [6.369, 8.225, 16.854], [6.844, 3.952, 12.464], [9.836, 2.454, 13.071], [1.111, 1.232, 11.908], [1.442, 8.318, 14.577], [3.958, 8.468, 17.524], [1.063, 9.255, 12.746], [4.005, 0.931, 13.938], [3.173, 4.808, 14.031], [3.632, 0.536, 19.086], [1.881, 4.826, 18.62], [8.005, 5.495, 14.642], [5.271, 10.118, 14.634], [6.552, 0.224, 12.226], [10.529, 6.758, 14.507], [3.81, 3.443, 16.294], [2.972, 8.05, 11.704], [10.271, 5.507, 13.018]]}, "run_times": ["melt and quench of 2 cells with the learned potential PET-MAD, 64 runs (160 atoms): 2,382 to 5,599 s each on 4 vCPUs (AMD EPYC, Intel Xeon).", "r²SCAN relaxation, 128 runs (160 atoms): 110 to 929 s each on 16 vCPUs (AMD EPYC, Intel Xeon).", "HSE06 single point, 4 runs (160 atoms): 426 to 671 s each on 16 vCPUs (AMD EPYC)."]}